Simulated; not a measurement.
{"formula": "LaInO3", "space_group": "P6_3cm", "property": "vacancy", "of": {"defect": "La vacancy", "site": ["La", "2a", 0, 0, 0], "charge": 0}, "method": {"name": "r²SCAN supercell, relaxed in a fixed cell", "program": "dft", "known_error": "In 25 pure metals the vacancy's energy was 0.3 eV from the measured one on average and up to 1.1 eV off, and five vacancies other than O's in compounds with a gap were 0.2 to 1.1 eV too low; no alloy or metallic compound was checked, and of magnetic compounds only two oxides, whose O vacancies were 0.3 and 0.9 eV too high."}, "notes": ["It is in a supercell of 90 atoms that repeats every 11.4 Å.", "In the compound the chemical potential of La is at most its element's, and wherever it is lower, the vacancy costs less by as much.", "Only the neutral defect was calculated, though in a crystal with a gap a charged one may cost less.", "An element's sites are numbered in the order in which the structure lists them.", "The remaining notes are on the crystal's structure and ground state.", "The gap in r²SCAN is typically 20 to 30% too narrow, by our tests."], "structure": {"cell": {"a": 6.61, "c": 12.437}, "sites": [["La", "2a", 0, 0, 0], ["La", "4b", "1/3", "2/3", 0.0302], ["In", "6c", 0.3337, 0, 0.2682], ["O", "2a", 0, 0, 0.2886], ["O", "4b", "1/3", "2/3", 0.2524], ["O", "6c", 0.3136, 0, 0.1012], ["O", "6c", 0.3531, 0, 0.4347]], "relaxed_in": "r²SCAN", "starting_structure": "a calculated one from the Alexandria database"}, "values": {"formation_energy_with_its_atom_put_in_its_element_eV": 13.95, "the_same_with_no_atom_moved_eV": 15.74, "element_as": "double hcp La (space group P6_3/mmc)", "change_of_net_moment_muB": 1.0}, "ground_state": {"method": "r²SCAN", "program": "dft", "energy_above_hull_meV_per_atom": 25, "magnetic_order": "none"}, "notes_on_the_results": {"notes": ["Of the sites that DFT relaxed, the cheapest is La1.", "Relaxing moves the nearest atoms: 7 O by between 0.45 Å inwards and 0.42 Å outwards. That counts only the distance from the site, and the whole move is up to 1.16 Å. The distances that shorten by 0.4 Å or more, to under 3.6 Å, are 1 O–O from 3.59 to 1.32 Å, 1 La–O from 3.59 to 3.01 Å, 2 La–O from 4.43 to 3.53 Å, 2 In–O from 4.25 to 3.23 Å and 2 O–O from 3.93 to 3.44 Å.", "The crystal's gap in r²SCAN is 2.71 eV, and the vacancy leaves 1.0 electrons in it, about 0.4 eV above the valence band, and 1.0 empty states in it, about 1.6 eV above the valence band. Further filled levels lie up to about 0.2 eV above the valence band.", "A learned potential (PET-OMat) gave DFT its first guesses. It also pushed the atoms around this vacancy to look for other minima, and the lowest that it reached in that way led DFT to a higher form. 13 further starting structures for DFT had a new bond between two of the vacancy's anions, or one anion moved into the empty site. One of the first kind gave the lowest form. Also relaxed: La2 from a starting structure with bonded anions, at the same energy (its largest move is O's 1.28 Å, its shortest new contact is O–O at 1.32 Å and its highest filled level lies about 0.4 eV above the valence band); La1 from a pushed guess, 0.05 eV higher (its largest move is O's 1.61 Å and its shortest new contact is O–O at 1.33 Å); La2 from a pushed guess, 0.05 eV higher (its largest move is O's 1.69 Å and its shortest new contact is O–O at 1.33 Å); La2 from a starting structure with an anion in the empty site, 0.18 eV higher; La1 from a starting structure with an anion in the empty site, 0.20 eV higher; La2 from a starting structure with bonded anions, 0.21 eV higher; La2 from a starting structure with bonded anions, 0.86 eV higher; La1 from a starting structure with an anion in the empty site, 0.86 eV higher; La1 from a starting structure with bonded anions, 0.95 eV higher; La2 from its first guess, 1.03 eV higher; La1 from its first guess, 1.17 eV higher.", "The remaining notes are on the crystal's structure and ground state.", "The crystal lies 25 meV per atom above another structure of this formula, a measured one (COD 2013696) in space group Pnma."]}, "run_times": {"this_property": ["The learned potential PET-OMat, relaxations of a supercell with a vacancy (89 atoms, 2 defect positions): 73 s on 16 vCPUs (AMD EPYC).", "r²SCAN relaxation in a fixed cell, 39 runs (2×2×2 k-mesh): from 24 s (89 atoms, 4 steps) to 3.6 min (89 atoms, spin-polarised, 11 steps) on 16 vCPUs (AMD EPYC), summing to 72 min.", "r²SCAN single point, 49 runs (89 atoms, spin-polarised): from 30 s (2×2×2 k-mesh) to 3.5 min (3×3×3 k-mesh) on 16 vCPUs (AMD EPYC), summing to 57 min.", "r²SCAN single point, 2 runs (30 atoms): 19 s (24 k-points) and 36 s (81 k-points) on 4 vCPUs (AMD EPYC).", "Together these used 35 vCPU-hours.", "Its runs, timed or not, include those on the perfect crystal, but not any shared ones behind its element's energy."]}}